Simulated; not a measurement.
{"formula": "Ba2ScPd3Sb4", "space_group": "P-4m2", "property": "relaxed structure and formation energy", "method": {"name": "r²SCAN+rVV10", "program": "dft"}, "notes": ["A learned potential took the relaxation's first steps, and DFT finished it. No distortion of lower symmetry was looked for, except any that an order of spins or orbitals brings, so the crystal may be unstable against one.", "The values with spin–orbit coupling rest on a further run, with no atom moved. All the others leave it out.", "The hull is built from a list of measured and predicted phases of these elements, in the same method. Most of those were relaxed by a learned potential and then loosely by DFT, which in a few left the potential's cell as it was.", "In our tests the cohesive energies of 22 transition metals missed by 0.4 eV per atom on average, and a compound carries its elements' errors in proportion.", "The states at the Fermi level are averaged over about 0.1 eV.", "A label such as Pd1 counts that element's sites, in the structure's order.", "Our list of phases has no other structure of this formula, so none was compared."], "values": {"formation_energy_eV_per_atom": -0.97, "energy_above_hull_meV_per_atom": 55, "cohesive_energy_eV_per_atom": 4.29, "band_gap_eV": 0.0, "states_at_fermi_level_per_eV_per_atom": 0.34, "unenhanced_sommerfeld_coefficient_mJ_per_K2_per_mol_of_atoms": 0.81, "density_g_per_cm3": 7.39, "volume_Å3_per_atom": 25.3, "magnetic_order": "none", "formation_energy_with_spin_orbit_eV_per_atom": -0.967, "band_gap_with_spin_orbit_eV": 0.0, "states_at_fermi_level_with_spin_orbit_per_eV_per_atom": 0.34, "dimensions_of_bonding": 3, "is_polar": false, "nearest_neighbours_Å": {"Pd–Sb": 2.71, "Sc–Sb": 2.84, "Ba–Sb": 3.6}, "neighbours": {"Ba": "8 Sb (4 at 3.60 and 4 at 3.61 Å), 6 Pd (4 at 3.61 and 2 at 3.79 Å) and 2 Sc at 3.79 Å", "Sc": "4 Sb at 2.84 Å, 4 Pd at 3.33 Å and 4 Ba at 3.79 Å", "Pd1": "4 Sb at 2.84 Å, 4 Sc at 3.33 Å and 4 Ba at 3.79 Å", "Pd2": "5 Sb (4 at 2.71 and 1 at 2.78 Å) and 4 Ba at 3.61 Å", "Sb1 and Sb2": "4 Pd at 2.71 Å, 4 Sb at 3.33 Å and 4 Ba at 3.61 Å", "Sb3": "3 Pd (1 at 2.78 and 2 at 2.84 Å), 2 Sc at 2.84 Å and 4 Ba at 3.60 Å"}, "lowest_mixture_of_other_formulas": [{"formula": "BaPd2Sb2", "space_group": "P4/nmm", "share_of_atoms": 0.417, "formation_energy_eV_per_atom": -0.873, "structure_is_from": "the Materials Project"}, {"formula": "ScPdSb", "space_group": "F-43m", "share_of_atoms": 0.3, "formation_energy_eV_per_atom": -1.138, "structure_is_from": "the Materials Project"}, {"formula": "Ba5Sb4", "space_group": "Cmce", "share_of_atoms": 0.15, "formation_energy_eV_per_atom": -1.316, "structure_is_from": "the Materials Project"}, {"formula": "BaPdSb2", "space_group": "Cmcm", "share_of_atoms": 0.133, "formation_energy_eV_per_atom": -0.915, "structure_is_from": "the Materials Project"}], "energy_above_that_mixture_meV_per_atom": 55}, "structure": {"cell": {"a": 4.709, "c": 11.412}, "sites": [["Ba", "2g", 0, 0.5, 0.2597], ["Sc", "1a", 0, 0, 0], ["Pd", "1b", 0.5, 0.5, 0], ["Pd", "2g", 0, 0.5, 0.6172], ["Sb", "1c", 0.5, 0.5, 0.5], ["Sb", "1d", 0, 0, 0.5], ["Sb", "2g", 0, 0.5, 0.8604]], "relaxed_in": "r²SCAN+rVV10", "before_relaxation": {"source": "a calculated one from the Alexandria database", "space_group": "P-4m2", "cell": {"a": 4.73, "c": 11.668}, "sites": [["Ba", "2g", 0, 0.5, 0.2578], ["Sc", "1a", 0, 0, 0], ["Pd", "1b", 0.5, 0.5, 0], ["Pd", "2g", 0, 0.5, 0.6206], ["Sb", "1c", 0.5, 0.5, 0.5], ["Sb", "1d", 0, 0, 0.5], ["Sb", "2g", 0, 0.5, 0.861]]}}, "notes_on_the_results": {"notes": ["The formation energy is relative to bcc Ba, hcp Sc (ferromagnetic in r²SCAN+rVV10, unlike the real metal; the moments lower that metal by about 40 meV per Sc atom), fcc Pd (ferromagnetic in r²SCAN+rVV10, unlike the real metal; the moments lower that metal by about 10 meV per Pd atom) and rhombohedral Sb.", "No lower state came from starting with parallel spins."], "on_the_method": {"known_error": "On compounds with a large volume per atom in our tests, it missed measured formation enthalpies by 0.06 eV per atom and volumes by 1.7% on average. Its competing phases and elements may have used any of our builds. Put on one zero, their energies agreed within 0.13 meV per atom in nine of ten, but about one magnetic run in fifty ended in another state."}}, "run_times": {"relaxation_and_ground_state": ["The learned potential PET-MAD, first guess at the structure, which DFT may not use (10 atoms): 18 s on 4 vCPUs (AMD EPYC).", "r²SCAN+rVV10 single point, 5 runs (10 atoms): from 14 s (128 k-points, light settings) to 28 s (384 k-points) on 4 vCPUs (AMD EPYC), summing to 1.8 min.", "r²SCAN+rVV10 relaxation (10 atoms, 144 k-points, 5 steps): 11 s on 16 vCPUs (AMD EPYC).", "r²SCAN+rVV10 single point with band energies (10 atoms, 196 k-points, bands at 101 k-points): 23 s on 16 vCPUs (AMD EPYC).", "r²SCAN+rVV10 single point with density of states (10 atoms, 72 k-points, 576-point k-mesh for the density of states): 7 s on 16 vCPUs (AMD EPYC).", "r²SCAN+rVV10+SOC single point with density of states (10 atoms, 72 k-points, 576-point k-mesh for the density of states): 30 s on 16 vCPUs (AMD EPYC).", "Together these used 27 vCPU-minutes."]}}